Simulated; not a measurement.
{"formula": "Cs2NaBiCl6", "space_group": "Fm-3m", "property": "an insulator's quasiparticle gap, with spin–orbit coupling", "method": {"name": "G₀W₀ with spin–orbit coupling, starting from the crystal as relaxed in r²SCAN+rVV10", "program": "dft", "run_in": "G₀W₀ with spin–orbit coupling", "as_run": ["G₀W₀ from r²SCAN, by the DFT code, on the structure that r²SCAN+rVV10 relaxed in the DFT code, with the screening's full dependence on frequency and without phonons. Each band edge is then moved as spin–orbit coupling moves it in r²SCAN."], "by_quantity": ["band gap, least direct gap: G₀W₀ from r²SCAN, plus r²SCAN's shift by spin–orbit coupling"], "in_general": "One step of many-body perturbation theory corrects the band edges, usually r²SCAN's. With elements beyond Ni, each then moves as spin–orbit coupling moves it in r²SCAN. Excitons and phonons are left out. On 23 heavy-atom crystals it missed measured gaps by 0.2 eV on average and 0.9 at worst, mostly too wide. Beyond those, CsF's was 0.8 too narrow. Copper's filled d levels make gaps about 1 eV too narrow, probably partly because our basis is incomplete. The DFT code calculates the quasiparticle levels, and r²SCAN's with and without the coupling. Our own scripts extrapolate the first in plane waves and k-points, interpolate them onto the crystal's denser bands, and add the coupling's effect.", "caveats": ["No parameter was fitted to measurement, but r²SCAN is G₀W₀'s usual start here because it came nearest to measured gaps in tests, which may have included this crystal."]}, "notes": ["G₀W₀ from r²SCAN, by the DFT code, on the structure that r²SCAN+rVV10 relaxed in the DFT code, with the screening's full dependence on frequency and without phonons. Each band edge is then moved as spin–orbit coupling moves it in r²SCAN."], "caution": "Some of these results are doubtful; see the notes after them.", "values": {"band_gap_by_G₀W₀_plus_r²SCAN's_shift_by_spin–orbit_coupling_in_eV": 5.21, "least_direct_gap_by_G₀W₀_plus_r²SCAN's_shift_by_spin–orbit_coupling_in_eV": 5.52, "excess_of_the_least_direct_gap_over_the_band_gap_by_G₀W₀_plus_r²SCAN's_shift_by_spin–orbit_coupling_in_eV": 0.31}, "structure": {"cell": {"a": 10.767}, "sites": [["Cs", "8c", 0.25, 0.25, 0.25], ["Na", "4a", 0, 0, 0], ["Bi", "4b", 0.5, 0.5, 0.5], ["Cl", "24e", 0.2502, 0, 0]], "relaxed_in": "r²SCAN+rVV10", "starting_structure": "a measured one from the Crystallography Open Database"}, "notes_on_the_results": {"notes": ["Band gap in G₀W₀, with spin–orbit coupling: 5.21 eV, indirect, from W to Γ. The least direct gap is 5.52 eV, at L. Without the coupling the band gap is 6.16 eV. The steps and the error that follow are of that gap.", "In r²SCAN without rVV10, G₀W₀'s two edge states lie 4.20 eV apart. With bare exact exchange in place of r²SCAN's exchange and correlation they would lie 10.7 eV apart, so screening takes back 4.5 eV. The quasiparticles' weights Z are 0.80 at the top and 0.83 at the bottom.", "Convergence: 16 k-points, with the screening and the empty bands cut off at 100 eV, give an unconverged 5.93 eV. Extrapolating the mesh, from 8 and 16 points, changes that by −0.01 eV. Extrapolating the basis, by runs with harder PAW files and cutoffs of up to 260 eV on a coarser mesh, and by a remainder that is fitted to higher cutoffs in small cells, changes it by +0.24 eV. An edge lies between the mesh's points, where the correction is interpolated. The numerical error is about ±0.10 eV, mostly from carrying the basis's effect from the coarser mesh to the edge states."], "on_the_method": {"caveats": ["An edge lies between the mesh's points, where the correction is interpolated. The numerical error is about ±0.10 eV, mostly from carrying the basis's effect from the coarser mesh to the edge states."], "uncertainty_of_the_calculation": {"band gap": "0.1 eV"}}}, "run_times": {"this_calculation": ["G₀W₀@r²SCAN quasiparticle energies with their ground state, 5 runs (10 atoms): from 9 s (1 k-point, 751 bands, 100 eV screening cutoff) to 28 s (1 k-point, 1,548 bands, 165 eV screening cutoff) on 4 vCPUs (AMD EPYC), summing to 90 s.", "G₀W₀@r²SCAN quasiparticle energies with their ground state (10 atoms, 1 k-point, 3,016 bands, 260 eV screening cutoff): 31 s on 16 vCPUs (Intel Xeon).", "r²SCAN+rVV10 single point with band energies (10 atoms, 3×3×3 k-mesh, bands at 1 k-point): 4 s on 4 vCPUs (AMD EPYC).", "r²SCAN single point, 2 runs (10 atoms): 4 s (3×3×3 k-mesh) and 4 s (5×5×5 k-mesh) on 4 vCPUs (AMD EPYC).", "r²SCAN single point with band energies, 2 runs (10 atoms, 3×3×3 k-mesh): 6 s (bands at 22 k-points) and 10 s (bands at 13 k-points) on 4 vCPUs (AMD EPYC).", "r²SCAN+SOC single point with band energies (10 atoms, 3×3×3 k-mesh, with a search for the band edges over many further k-points): 10 s on 16 vCPUs (Intel Xeon).", "Together these used 19 vCPU-minutes."]}}